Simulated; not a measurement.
{"series": "The residual resistivity of Ru (hcp) with O between the sites", "what_changes": "their number", "about": "These values are gathered from the members' own records, and the series may have further members that aren't given here. A pair of members is compared in the methods that have both. The methods disagree on it if two put it in opposite orders, each by more than any stated margin, and it's otherwise too close to tell if one is within that margin. Signs are counted likewise. A percentage is null where the mean size is within the margin. Agreement between methods doesn't show that they're right.", "quantities": [{"quantity": "the residual resistivity, in µΩ·cm", "methods_and_checks": ["The Kubo–Greenwood formula on plane-wave DFT in VASP, with our own extrapolation from an added scattering rate η to none, in three random supercells of about 200 sites, with their atoms at rest after relaxations by a learned potential and then PBEsol. That potential alone chose the place between the sites. The cells' scatter leaves a value unsure by several per cent or more, in all the methods alike, so close members' order is unsure. We didn't calculate whether a crystal would hold so much disorder. We compared about 680 of our results with about 3 defects for each 100 sites, in PBEsol, with the dilute limit by another method and program, which they needn't match exactly. In hosts with ample carriers, about 530 defects with no spin gave a median of 0.99 times that limit, with four fifths between 0.78 and 1.22 times, and all between 0.3 and 2.5. Another 70 weak scatterers, whose limit is under 5 µΩ·cm, gave 0.8 to 2.3 times, and 34 that were run with spin 0.2 to 1.9. In semimetals and other hosts with few carriers, 46 gave 0.1 to 3.3 times. That leaves out the cases that we call unresolved and ten whose guests lay in another place, and no larger amount was compared. The functionals share these errors, so their spread is no bound on them. This method narrowly passed its lab check on crystals. r²SCAN (or PBEsol, for three with moments) was off by a factor of 1.32 on average, where our limit for passing is 1.35, against the measured residual resistivities of 21 crystals with 2 to 26% of vacancies or solutes. It gave 0.6 to 1.3 times the measured value, but 3.5 times for one nitride whose perfect crystal is unstable. It put in the right order all ten pairs that differ only in amount, and whose measured values differ by over 20%. None had interstitials or exchanged atoms, and none was of NiAl, TiN, Ru, Mo, Rh or Ir."], "members": [{"member": "3.1 for each 100 of all its sites", "r²SCAN": 18.6, "PBEsol": 19.0, "LDA": 18.7}, {"member": "6.2 for each 100 of all its sites", "r²SCAN": 40.9, "PBEsol": 41.7, "LDA": 41.1}, {"member": "12.0 for each 100 of all its sites", "r²SCAN": 76.2, "PBEsol": 77.0, "LDA": 76.3}], "agreement": {"margin": 2.0, "all methods": {"on_each_member's_sign": {"agree": 3, "disagree": 0}, "on_each_pair's_order": {"agree": 3, "disagree": 0}}, "PBEsol against r²SCAN": {"on_each_member's_sign": {"agree": 3, "disagree": 0}, "on_each_pair's_order": {"agree": 3, "disagree": 0}, "mean_difference": 0.667, "mean_absolute_difference_as_percent_of_the_mean_size": 1.5, "mean_absolute_difference_in_changes_between_members_as_percent_of_their_mean_size": 0.7}, "LDA against r²SCAN": {"on_each_member's_sign": {"agree": 3, "disagree": 0}, "on_each_pair's_order": {"agree": 3, "disagree": 0}, "mean_difference": 0.133, "mean_absolute_difference_as_percent_of_the_mean_size": 0.3, "mean_absolute_difference_in_changes_between_members_as_percent_of_their_mean_size": 0.2}}}]}